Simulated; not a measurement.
{"formula": "LiNb2B6", "space_group": "P6/mmm", "property": "relaxed structure and formation energy", "method": {"name": "r²SCAN", "program": "dft", "known_error": "On alloys and other crystals with few anions or none in our tests, it missed measured formation enthalpies by 0.05 eV per atom and volumes by 1.5% on average. Its competing phases and elements may have used any of our builds. Put on one zero, their energies agreed within 0.13 meV per atom in nine of ten, but about one magnetic run in fifty ended in another state."}, "notes": ["A learned potential took the relaxation's first steps, and DFT finished it. No distortion of lower symmetry was looked for, except any that an order of spins or orbitals brings, so the crystal may be unstable against one.", "The hull is built from a list of measured and predicted phases of these elements, in the same method. Most of those were relaxed by a learned potential and then loosely by DFT, which in a few left the potential's cell as it was.", "In our tests the cohesive energies of 22 transition metals missed by 0.4 eV per atom on average, and a compound carries its elements' errors in proportion.", "The states at the Fermi level are averaged over about 0.1 eV.", "The formation energy is relative to bcc Li, bcc Nb and α-rhombohedral B.", "Our list of phases has no other structure of this formula, so none was compared."], "values": {"formation_energy_eV_per_atom": -0.647, "energy_above_hull_meV_per_atom": 0, "cohesive_energy_eV_per_atom": 6.38, "band_gap_eV": 0.0, "states_at_fermi_level_per_eV_per_atom": 0.22, "unenhanced_sommerfeld_coefficient_mJ_per_K2_per_mol_of_atoms": 0.51, "density_g_per_cm3": 5.32, "volume_Å3_per_atom": 8.93, "magnetic_order": "none", "dimensions_of_bonding": 3, "is_polar": false, "nearest_neighbours_Å": {"B–B": 1.75, "Li–B": 2.41, "Nb–B": 2.43}, "neighbours": {"Li": "12 B at 2.41 Å", "Nb": "12 B at 2.43 Å, 5 Nb (3 at 3.05 and 2 at 3.32 Å) and 3 Li at 3.05 Å", "B": "3 B (2 at 1.75 and 1 at 1.80 Å), 2 Li at 2.41 Å and 4 Nb at 2.43 Å"}, "shortest_distances_of_other_pairs_Å": {"Li–Li": 3.32}, "lowest_mixture_of_other_formulas": [{"formula": "LiNb9B20", "space_group": "P-1", "share_of_atoms": 0.588, "formation_energy_eV_per_atom": -0.75, "structure_is_by_analogy": true}, {"formula": "LiNbB3", "space_group": "R-3m", "share_of_atoms": 0.229, "formation_energy_eV_per_atom": -0.583, "structure_is_from": "our own calculations"}, {"formula": "LiB3", "space_group": "P4/mbm", "share_of_atoms": 0.183, "formation_energy_eV_per_atom": -0.275, "structure_is_from": "the Materials Project"}], "energy_above_that_mixture_meV_per_atom": -22}, "structure": {"cell": {"a": 5.29, "c": 3.316}, "sites": [["Li", "1a", 0, 0, 0], ["Nb", "2c", "1/3", "2/3", 0], ["B", "6k", 0.33, 0, 0.5]], "relaxed_in": "r²SCAN", "before_relaxation": {"source": "a calculated one from the Alexandria database", "space_group": "P6/mmm", "cell": {"a": 5.312, "c": 3.331}, "sites": [["Li", "1a", 0, 0, 0], ["Nb", "2c", "1/3", "2/3", 0], ["B", "6k", 0.3301, 0, 0.5]]}}, "notes_on_the_results": {"notes": ["The relaxed crystal is itself among the listed phases, one from Alexandria.", "No moments survive from a start with parallel spins."]}, "run_times": {"relaxation_and_ground_state": ["The learned potential PET-MAD, first guess at the structure, which DFT may not use (9 atoms): 16 s on 4 vCPUs (Intel Xeon).", "r²SCAN single point, 4 runs (9 atoms): from 3 s (539 k-points, light settings) to 7 s (1,500 k-points) on 4 vCPUs (Intel Xeon), summing to 21 s.", "r²SCAN relaxation (9 atoms, 539 k-points, 6 steps): 9 s on 4 vCPUs (Intel Xeon).", "r²SCAN single point with band energies (9 atoms, 768 k-points, bands at 232 k-points): 7 s on 4 vCPUs (Intel Xeon).", "Together these used 3.5 vCPU-minutes."]}}